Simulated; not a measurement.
{"film": "amorphous InGaZnO₄ of low density (5.24 g/cm³)", "defect": "one H in an oxygen vacancy", "method": "Plane-wave PAW DFT in VASP 6.6.1, with the potentials In_d, Ga_d_GW, Zn, O and H, at 450 eV, in a periodic amorphous cell of about 72 metal atoms, made self-consistent at the one k-point (¼, ¼, ¼). Each run begins with a rough one in PBEsol, which in a charged cell gives a BRMIX warning, as it starts from neutral atoms. Every run is a single point at a structure that r²SCAN relaxed in our DFT code, in a cell that a learned potential had quenched. A defect's structure is a minimum from a search about one site. It needn't be the lowest there, nor its charge the stable one. The cell has one defect for about 100 O, and a uniform background cancels any charge. Its O are matched to the perfect film's by the least movement, which also names any vacant site, and a distance from the defect is from the nearest of that site and its H. r²SCAN and LAK are meta-GGAs, and HSE06 is a screened hybrid. A hyperfine coupling, as ESR or ENDOR sees it, is between the cell's one unpaired electron and a nucleus, with the atoms at rest, scalar relativity and no spin–orbit coupling. It has an isotropic (Fermi contact) part and a dipolar one, and its principal values include both. The core's polarisation is included for O, and left out for the metals. The nuclear g-factors are 5.586 for ¹H, −0.758 for ¹⁷O, 1.231 for ¹¹⁵In, 1.344 for ⁶⁹Ga and 0.350 for ⁶⁷Zn, from PySCF's table. An atom's spin is that within its own sphere, so the atoms' spins add up to less than one, and H's small sphere holds only about 37% of a neutral H atom's. The spread is the share of the atoms over which the spin lies, by the participation ratio of their spins' sizes. The pattern's standard deviation is that in field of all the ESR lines together, resolved splittings included, from the couplings of all the cell's In, Ga and H, taken as those isotopes, over all directions, at a g of 2 and in a much greater field. It isn't one line's width, and where one nucleus gives most of it, ESR may see separate lines. In, Ga and Zn count as bonded to O within 2.65, 2.35 and 2.5 Å, and to H within 2.45, 2.2 and 2.25, and H to O within 1.3.", "film's_making": "The film is modelled by 8 cubic, periodic and stoichiometric cells of 168 atoms, with no surface and no hydrogen of their own. A learned potential cooled each from a melt, at 10 K/ps from 1,900 to 700 K, in a swollen box that it then released, which left it less dense, with wider voids. r²SCAN relaxed the cells to zero pressure, though a cube keeps a shear stress of about 1 GPa, and aged them: it put a vacancy (neutral, and +2) or a proton at each O, or a hydride beside each metal atom, relaxed, undid that and relaxed again, and kept any form that was over 0.04 eV lower with no O–O or metal–metal bond. A wider search can still find lower ones. A sputtered or ALD film isn't made so, and its structure may differ.", "known_errors": "Such a form is almost never the stable one, and many sites have none. Of about 2,100, 99% lay over the mean of the two neighbouring charges in HSE06, and a neutral H atom by 1.7 to 3.2 eV. In eight small radicals in r²SCAN, each element's largest principal values were on average within 3% of those of PySCF with all electrons. In another, whose spin lies in a p orbital of O, r²SCAN's isotropic part there was 50% too large, and HSE06's 4%. At a Zn with spin in its d shell, the core's term that is left out can exceed the isotropic coupling. In six defects' cells in r²SCAN, four k-points moved the largest isotropic coupling by at most 3%, though in three the gap closed, so a larger cell, which wasn't tried, might not hold the electron so. LAK's and HSE06's values are at r²SCAN's structure, and would differ at their own. No second code has repeated a film.", "lab_check": "Against the largest principal values at ten nuclei, of interstitial Zn in ZnSe, H in CaF₂, muonium in MgO and the radicals ZnH, GaO and InO, HSE06's median miss was 5%, with eight within 30%, which passes our bars of 15% and three quarters. r²SCAN's was 5%, and LAK's 6%. But the only Ga and In among them, in GaO and InO, were 46 and 68% too small in HSE06, 30 and 44% in r²SCAN, and 10 and 12% in LAK. We found no measured coupling of a vacancy, or in a film.", "series": "Hyperfine couplings: single H atoms in oxygen vacancies in amorphous InGaZnO₄ of low density (5.24 g/cm³)", "cell": {"name": "cell 3, site 144", "atoms_with_no_defect": "In24 Ga24 Zn24 O96", "side_Å": 13.47, "film's_density_g/cm³": 5.24}, "charge": "0", "hydrogen_is": "H on metal", "metals_about_the_vacant_site_in_the_perfect_film": "In2Zn2", "atoms_within_4_Å_of_the_defect_or_described_below,_by_their_numbers_in_this_cell,_xyz_in_Å": "the vacant site: 0.14 0.29 1.23; H 167: 0.00 0.00 0.00; Zn 54: -1.44 0.89 -0.40; In 19: 1.71 -0.46 0.79; In 20: 0.40 -0.03 3.44; Zn 59: 0.91 2.69 1.41; O 162: 2.47 1.52 1.05; O 119: -2.58 1.05 1.25; O 96: 0.38 2.29 3.40; O 147: 1.99 -1.49 2.80; O 74: -0.91 2.38 -1.78; O 103: 2.82 -1.11 -0.79; O 85: -2.54 0.22 -1.82; O 131: -1.08 3.34 0.98; O 114: -1.12 -1.11 4.26; O 88: -1.81 -2.63 -1.70; O 128: -2.79 -1.83 1.49; Ga 26: -2.09 -1.25 -2.81; Ga 27: 2.41 -1.64 -2.55; O 80: 2.39 2.35 -2.07; O 164: 2.09 0.56 4.67; Ga 41: -3.73 -0.28 1.82; Zn 66: -2.90 -2.72 -0.13; In 7: 3.82 2.15 -0.61", "about_this_form": ["A wider search in r²SCAN has since found a lower form at this site and charge."], "electrons": "one more than O²⁻, OH⁻, H⁻ and H₂ need", "spin's_spread": {"r²SCAN": 0.047, "LAK": 0.045, "HSE06": 0.041}, "atom_with_the_most_spin_in_its_sphere": {"r²SCAN": "In 20", "LAK": "In 20", "HSE06": "In 20"}, "nuclei,_which_are_any_H_and_the_atoms_with_the_most_spin_or_contact_density": [{"nucleus": "¹H of atom 167", "neighbours_(and_how_many_O_each_metal_has)": "Zn at 1.74 Å (3 O), In at 1.94 Å (3 O); nearest O at 3.05 and 3.08 Å", "spin_in_s,_p_and_d": {"r²SCAN": "0.038 0.001 0.000", "LAK": "0.037 0.001 0.000", "HSE06": "0.036 0.001 0.000"}, "isotropic_coupling_MHz": {"r²SCAN": 149, "LAK": 147, "HSE06": 138}, "principal_values_MHz": {"r²SCAN": [146, 148, 154], "LAK": [144, 146, 151], "HSE06": [135, 136, 143]}}, {"nucleus": "¹¹⁵In of atom 20", "neighbours": "O at 2.03, 2.17, 2.25 and 2.33 Å; nearest metal In at 2.99 Å", "from_the_defect_Å": 2.25, "in_the_perfect_film": "O at 2.02, 2.18, 2.20, 2.21 and 2.24 Å; nearest metal Ga at 3.07 Å", "moved_from_there_Å": 0.13, "spin_in_s,_p_and_d": {"r²SCAN": "0.128 0.062 0.005", "LAK": "0.134 0.070 0.001", "HSE06": "0.150 0.062 0.007"}, "isotropic_coupling_MHz": {"r²SCAN": 4103, "LAK": 4101, "HSE06": 4320}, "principal_values_MHz": {"r²SCAN": [4029, 4038, 4241], "LAK": [4020, 4029, 4255], "HSE06": [4242, 4249, 4468]}}, {"nucleus": "¹⁷O of atom 147", "neighbours_(and_how_many_O_each_metal_has)": "Ga at 2.00 Å (5 O), Ga at 2.02 Å (4 O), In at 2.25 Å (4 O), In at 2.27 Å (3 O)", "from_the_defect_Å": 3.01, "in_the_perfect_film": "Ga at 2.02 Å (5 O), Ga at 2.08 Å (4 O), In at 2.14 Å (4 O), In at 2.24 Å (5 O)", "moved_from_there_Å": 0.09, "spin_in_s,_p_and_d": {"r²SCAN": "0.015 0.088 0.000", "LAK": "0.015 0.091 0.000", "HSE06": "0.017 0.088 0.000"}, "isotropic_coupling_MHz": {"r²SCAN": -137, "LAK": -140, "HSE06": -146}, "principal_values_MHz": {"r²SCAN": [-119, -120, -172], "LAK": [-124, -124, -172], "HSE06": [-127, -128, -183]}}, {"nucleus": "¹⁷O of atom 114", "neighbours_(and_how_many_O_each_metal_has)": "Zn at 1.92 Å (4 O), Zn at 1.99 Å (4 O), In at 2.03 Å (4 O), Zn at 2.32 Å (4 O)", "from_the_defect_Å": 3.57, "in_the_perfect_film": "Zn at 1.92 Å (4 O), Zn at 2.00 Å (4 O), In at 2.02 Å (5 O), Zn at 2.38 Å (4 O)", "moved_from_there_Å": 0.05, "spin_in_s,_p_and_d": {"r²SCAN": "0.005 0.050 0.000", "LAK": "0.005 0.055 0.000", "HSE06": "0.006 0.049 0.000"}, "isotropic_coupling_MHz": {"r²SCAN": -47.7, "LAK": -48.1, "HSE06": -48.4}, "principal_values_MHz": {"r²SCAN": [-37.5, -37.5, -68.0], "LAK": [-37.9, -38.3, -68.1], "HSE06": [-38.1, -38.4, -68.7]}}, {"nucleus": "¹¹⁵In of atom 19", "neighbours": "O at 2.03, 2.14 and 2.27 Å; H at 1.94 Å; nearest metal In at 2.99 Å", "from_the_defect_Å": 1.79, "in_the_perfect_film": "O at 1.99, 2.11, 2.12 and 2.14 Å; nearest metal In at 3.11 Å", "moved_from_there_Å": 0.37, "spin_in_s,_p_and_d": {"r²SCAN": "0.030 0.014 0.006", "LAK": "0.029 0.015 0.004", "HSE06": "0.034 0.016 0.006"}, "isotropic_coupling_MHz": {"r²SCAN": 963, "LAK": 877, "HSE06": 983}, "principal_values_MHz": {"r²SCAN": [932, 943, 1014], "LAK": [841, 855, 935], "HSE06": [950, 960, 1039]}}, {"nucleus": "⁶⁷Zn of atom 54", "neighbours": "O at 1.92, 2.01 and 2.10 Å; H at 1.74 Å; nearest metal Zn at 2.91 Å", "from_the_defect_Å": 1.74, "in_the_perfect_film": "O at 1.87, 1.95 and 1.96 Å; nearest metal Ga at 3.10 Å", "moved_from_there_Å": 0.7, "spin_in_s,_p_and_d": {"r²SCAN": "0.009 0.014 0.006", "LAK": "0.009 0.014 0.006", "HSE06": "0.009 0.013 0.005"}, "isotropic_coupling_MHz": {"r²SCAN": 38.2, "LAK": 36.6, "HSE06": 37.9}, "principal_values_MHz": {"r²SCAN": [34.7, 35.7, 44.3], "LAK": [33.0, 34.0, 42.6], "HSE06": [34.7, 35.5, 43.5]}}, {"nucleus": "¹¹⁵In of atom 7", "neighbours": "O at 2.05, 2.08, 2.11, 2.24 and 2.26 Å; nearest metal In at 2.99 Å", "from_the_defect_Å": 4.43, "in_the_perfect_film": "O at 2.06, 2.08, 2.12, 2.21 and 2.29 Å; nearest metal In at 3.01 Å", "moved_from_there_Å": 0.15, "spin_in_s,_p_and_d": {"r²SCAN": "0.002 0.002 0.001", "LAK": "0.002 0.002 0.001", "HSE06": "0.002 0.002 0.001"}, "isotropic_coupling_MHz": {"r²SCAN": 70.4, "LAK": 57.2, "HSE06": 55.4}, "principal_values_MHz": {"r²SCAN": [68.0, 68.5, 74.8], "LAK": [54.8, 55.3, 61.7], "HSE06": [53.0, 53.4, 59.7]}}], "ESR_pattern's_standard_deviation_mT": {"whole": {"r²SCAN": 432.7, "LAK": 430.6, "HSE06": 454.8}, "without_the_nucleus_that_adds_most": {"r²SCAN": 99.4, "LAK": 90.5, "HSE06": 101.3}}, "run_times": ["r²SCAN single point with spin, and hyperfine couplings, in VASP (168 atoms): 2,988 s on 16 vCPUs (AMD EPYC).", "LAK single point with spin, and hyperfine couplings, in VASP (168 atoms): 2,902 s on 16 vCPUs (Intel Xeon).", "HSE06 single point with spin, and hyperfine couplings, in VASP (168 atoms): 3,924 s on 32 vCPUs (AMD EPYC)."]}